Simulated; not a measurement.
{"formula": "MoCoIr2", "space_group": "Cmcm", "property": "Bader charges", "method": {"name": "r²SCAN, with Bader's analysis of the density", "program": "our DFT code", "known_error": "In our tests on over 100 crystals, our DFT code's and VASP's mean charges of an element differed by 0.01 e in the median, and by about 0.3 e at most, in perchlorates, where our DFT code's match a calculation with all the electrons."}, "notes": ["A Bader charge is not an oxidation state: in a salt it's usually smaller, and in an alloy it also counts how the atoms share the space.", "Our own script averages the atoms' charges, and gives any maximum of the density on a bond between two like atoms of a non-metal or metalloid to those atoms.", "Electrons between the atoms, as in an electride, count as an atom's unless the density has a maximum there.", "The values leave out spin–orbit coupling.", "The remaining notes are on the crystal's structure and ground state.", "r²SCAN puts the magnetic metals Cr, Fe and Co too low in energy beside many of their compounds, so one that has been made can seem unstable, most of all where that element is among its competing phases.", "r²SCAN can give a metal moments that are too large, or that the real one lacks, and can choose the wrong order."], "values": {"mean_charges_e": {"Mo": 1.1, "Co": 0.26, "Ir": -0.68}, "mean_basin_volumes_Å3": {"Mo": 11.9, "Co": 10.0, "Ir": 16.3}}, "structure": {"cell": {"a": 5.42, "b": 9.347, "c": 4.303}, "sites": [["Mo", "4c", 0, 0.1708, 0.25], ["Co", "4c", 0, 0.6652, 0.25], ["Ir", "8g", 0.2458, 0.4109, 0.25]], "relaxed_in": "r²SCAN", "starting_structure": "a calculated one from the Open Quantum Materials Database"}, "ground_state": {"method": "r²SCAN", "program": "our DFT code", "energy_above_hull_meV_per_atom": 33, "magnetic_order": "antiferromagnetic"}, "run_times": {"this_property": ["Our DFT code, r²SCAN single point with Bader charges (16 atoms, 392 k-points, spin-polarised): 36 s on 16 vCPUs (AMD EPYC)."]}}